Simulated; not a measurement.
{"formula": "Ba6Se3SBr2", "space_group": "C2/m", "property": "plasma frequency and Fermi velocity", "method": {"name": "r²SCAN+rVV10", "program": "The DFT code and BoltzTraP2 26.3.1", "known_error": "In our tests on 28 metals, its plasma frequencies missed the measured ones by 13% in the median and were mostly too high, most of all in the magnets Fe and FeSn, at 1.7 and 2.6 times the measured."}, "notes": ["BoltzTraP2 interpolated the bands from 433 irreducible k-points. The sums over the Fermi surface are at 300 K, without spin–orbit coupling. The plasma frequency is Drude's, unscreened. All electrons are taken to have one mean free path λ, which isn't calculated. Correlations that make electrons heavier are left out."], "values": {"plasma_frequency_eV": 3.23, "rms_fermi_velocity_1e5_m_per_s": 6.67, "resistivity_times_mean_free_path_1e-16_ohm_m2": 32.3, "lowest_plasma_frequency_eV": 2.97, "highest_plasma_frequency_eV": 3.41, "resistivity_times_mean_free_path_along_best_axis_1e-16_ohm_m2": 29.7, "resistivity_times_mean_free_path_along_worst_axis_1e-16_ohm_m2": 36.7}, "structure": {"cell": {"a": 8.032, "b": 13.918, "c": 7.963, "beta": 109.61}, "sites": [["Ba", "4i", 0.2676, 0, 0.7575], ["Ba", "8j", 0.2449, 0.3405, 0.7567], ["Se", "2a", 0, 0, 0], ["Se", "4g", 0, 0.3291, 0], ["S", "2d", 0, 0.5, 0.5], ["Br", "4h", 0, 0.1661, 0.5]], "relaxed_in": "r²SCAN+rVV10", "starting_structure": "a calculated one from the Alexandria database"}, "ground_state": {"method": "r²SCAN+rVV10", "program": "dft", "energy_above_hull_meV_per_atom": 4, "magnetic_order": "none"}, "notes_on_the_results": {"notes": ["The plasma frequency is 3.41 eV along b, 3.31 at 15° from [10−1] and 2.97 at 15° from [101], with a root mean square of 3.23. On their own k-mesh, these sums have 0.31 states per eV and atom at the Fermi level.", "The resistivity times λ is 29.7 × 10⁻¹⁶ Ω m² along b, 31.2 at 14° from [10−1] and 36.7 at 15° from [101], with a harmonic mean of 32.3."]}, "run_times": {"this_property": ["r²SCAN+rVV10 single point with band energies, 5 runs (12 atoms, 5×5×5 k-mesh): from 15 s (bands at 159 k-points) to 94 s (bands at 320 k-points) on 16 vCPUs (Intel Xeon), summing to 3.6 min.", "BoltzTraP2, band interpolation and Boltzmann transport, 3 runs (12 atoms): from 2 s (6 bands, 63 irreducible k-points) to 4 s (5 bands, 433 irreducible k-points) on 4 vCPUs (AMD EPYC), summing to 8 s.", "Together these used 58 vCPU-minutes."]}}